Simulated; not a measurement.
{"material": "amorphous SiO₂/largely crystalline HfO₂ with an oxide layer of 75% Gd and 25% V", "family": "dipole layers between amorphous silica and largely crystalline hafnia", "design": {"dopant": "V", "codopant": "Gd", "share": 75}, "added_cations_1e14_per_cm2": {"Gd": 5.44, "V": 1.81}, "method": "Learned potentials made this structure. NEP89 quenched the two films, and PET-MAD relaxed them, and then, with every mass set to 25 u, melted the middle of the stack at 5000 K, held it at 3200 K for 4.5 ps, cooled it to 1400 K in 9 ps and then to 100 K, and relaxed it. r²SCAN in VASP at 420 eV (PAW, Γ point, dipole correction) then relaxed it for up to 12 steps, towards 0.12 eV/Å. Atoms tagged 0 stayed where the potentials put them, and those tagged 2 moved as one body. A threshold shift is the vacuum step of a blank, which is the same stack with a layer of HfO₂, less this stack's. The learned potential is poor for open 4f shells, so it melted Y in place of Gd, and only the DFT relaxation tells the two apart. There Gd is trivalent, with its 4f electrons held in the core, so their levels are left out of the gap. Our DFT code has no PAW file of Eu, Gd or Yb with 4f in the core, so VASP calculated these cells. The undoped ones are our DFT code's.", "check_against_measurements": "This method missed its check: for six elements, differences between mean shifts were 0.32 V off, where 0.25 was allowed and predicting no change gives 0.44. That supports a large change's direction, and not its size. The other quantities are unchecked. Measured with Gd alone, in other stacks: about −0.35 V from a cap of unknown dose, though +0.11 V without the gate's silicon overlayer (Caraveo-Frescas et al., Applied Physics Letters, 2012). No measured shift was compared for V.", "limits": "There is no silicon channel, gate metal or fixed charge, and the layer was put at the interface by hand. The potentials have no explicit long-range electrostatics. PET-MAD's energies favour large dipoles more than r²SCAN's do, so it probably exaggerates differences between layers. The slab's free faces can set its gap. The melt's height is fixed by an assumed volume for each oxide, which the added thickness mostly repeats.", "note": "This is one small glass. Its step scatters from glass to glass by 0.6 to 1.2 V, depending on the layer, so only the mean of many is a prediction. A state's shares are of its weight inside VASP's PAW spheres, and another division would give other shares.", "zero_of_the_shifts": "The blank only adds HfO₂ to HfO₂, which should shift nothing, yet its vacuum step lies 0.26 ± 0.05 V from that of the stack with no layer, for an unknown cause. So the zero of these shifts is unsure by about that much, and those from the blank were mostly more negative than the measured ones.", "threshold_shift_of_all_cells_V": {"mean": -0.349, "standard_error": 0.066, "cells": 128, "mean_from_the_stack_with_no_layer": -0.084}, "r2SCAN": {"vacuum_step_hafnia_less_silica_eV": -1.614, "slab_gap_eV": 2.055, "highest_filled_state_shares": {"Si": 0.0, "O": 0.93, "Hf": 0.07, "Gd": 0.0, "V": 0.0}, "lowest_empty_state_shares": {"Si": 0.0, "O": 0.17, "Hf": 0.03, "Gd": 0.02, "V": 0.78}, "threshold_shift_V": -0.227, "largest_force_left_eV_per_angstrom": 0.226, "dopants": {"Gd": {"effective_coordination_number": 4.87, "oxygen_bond_angstrom": 2.262, "share_of_its_oxygens_on_Si": 0.6, "share_of_its_oxygens_on_Hf": 0.32}, "V": {"effective_coordination_number": 3.85, "oxygen_bond_angstrom": 1.739, "share_of_its_oxygens_on_Si": 0.12, "share_of_its_oxygens_on_Hf": 0.5}}, "Si_O_Si_bridges": 40, "oxygens_on_one_Si": 16, "O_O_bonds": 0}, "structure_from_the_learned_potentials": {"cell_angstrom": [10.5, 10.5, 30.0], "elements": "Si O O O O Si Si O O O Si O Si O O Si Si O Si Si O O O O O O O Si O O Si O O O O O O O Si O Si Si O O Si O Si O O O O Si O O O O Si O O O Si O O Si O O Si O O Si Si Si O O O O Hf O O Hf Hf O O O O O Hf O O O O O Hf O O O Hf O O O O O O Hf O O Hf Hf Hf O O O O O Hf O O Hf Hf Hf O O Hf O O Hf O O O O Hf Hf O O Hf O Hf O Hf Hf O Hf Hf O O Gd O O Gd O O V O O O Gd O O Gd V O O O Gd Gd O", "tags": "1111101001001000110101010100110100111100100110101001001000011110010110111121112112111211121211222122111121221212211111122222212121221122221222221111111111111111111111", "positions_angstrom": [[6.287, 3.43, 12.095], [8.054, 10.172, 11.954], [2.795, 9.329, 11.952], [9.544, 1.446, 10.827], [5.601, 4.765, 11.455], [1.683, 9.349, 6.15], [9.155, 6.917, 9.815], [3.358, 4.165, 8.746], [4.925, 0.256, 5.908], [0.349, 10.363, 12.415], [9.61, 0.079, 6.335], [5.833, 0.377, 8.375], [3.563, 2.436, 11.653], [0.012, 7.313, 9.027], [5.95, 8.423, 5.578], [5.747, 9.278, 8.645], [8.689, 2.621, 10.113], [9.703, 3.84, 9.908], [7.364, 8.308, 6.423], [4.522, 0.884, 15.202], [2.105, 6.207, 7.994], [10.493, 4.011, 12.44], [8.967, 1.576, 6.157], [0.446, 7.188, 16.939], [4.511, 8.769, 7.699], [5.937, 9.161, 10.266], [7.072, 8.589, 8.006], [4.584, 9.181, 6.105], [5.372, 7.91, 14.863], [2.365, 1.418, 12.223], [1.116, 0.447, 8.455], [5.074, 2.3, 12.246], [8.209, 4.13, 6.847], [3.106, 8.949, 5.427], [2.294, 6.056, 18.371], [4.017, 6.33, 12.981], [4.595, 10.318, 16.534], [6.638, 8.017, 12.39], [8.014, 2.541, 7.079], [8.266, 6.064, 8.747], [9.344, 0.61, 12.186], [0.682, 6.831, 7.622], [0.907, 7.991, 6.544], [9.35, 1.519, 13.545], [7.3, 8.878, 11.26], [1.533, 2.036, 8.44], [9.857, 5.945, 16.657], [8.243, 2.182, 8.651], [1.398, 5.104, 10.262], [2.145, 10.183, 7.462], [6.48, 2.259, 6.671], [1.783, 10.45, 11.533], [10.131, 0.107, 7.892], [10.202, 5.732, 6.966], [6.986, 3.812, 13.472], [7.892, 6.78, 6.253], [8.597, 5.654, 7.197], [3.987, 2.076, 7.48], [8.492, 9.428, 6.015], [9.592, 6.085, 11.125], [0.011, 4.728, 11.017], [3.712, 6.199, 10.344], [7.394, 2.898, 11.034], [5.31, 1.259, 7.112], [0.48, 10.253, 5.456], [3.592, 1.994, 10.096], [3.064, 2.584, 8.678], [1.359, 10.461, 9.98], [8.435, 8.246, 10.319], [2.675, 5.5, 9.313], [4.114, 5.352, 11.705], [2.036, 7.344, 17.37], [0.582, 10.198, 15.915], [6.121, 5.219, 16.323], [1.96, 9.309, 22.759], [7.458, 0.517, 20.769], [1.95, 5.987, 20.423], [8.244, 3.005, 16.35], [8.959, 9.309, 22.758], [1.87, 9.269, 20.271], [6.945, 6.303, 17.816], [3.71, 8.983, 24.572], [3.798, 5.236, 20.97], [1.32, 0.594, 19.3], [8.535, 6.56, 19.401], [1.956, 1.336, 22.558], [8.95, 4.638, 19.875], [7.212, 4.383, 18.572], [9.94, 5.258, 15.248], [5.459, 4.058, 22.758], [7.244, 4.63, 21.008], [8.96, 4.061, 22.761], [5.428, 4.386, 20.11], [0.654, 7.636, 20.343], [3.709, 1.29, 24.512], [0.208, 6.542, 24.522], [3.711, 10.422, 23.041], [9.882, 4.76, 17.841], [7.21, 6.541, 24.517], [1.96, 4.061, 22.756], [0.095, 5.186, 20.94], [9.499, 2.697, 19.344], [9.009, 9.289, 19.036], [5.58, 0.864, 20.138], [0.212, 3.731, 24.571], [7.217, 8.242, 21.18], [5.459, 7.837, 24.148], [0.208, 10.424, 23.042], [6.203, 3.215, 17.077], [7.208, 3.731, 24.573], [10.475, 10.04, 21.012], [0.208, 8.985, 24.571], [8.957, 1.337, 22.561], [4.425, 2.607, 20.478], [2.742, 3.988, 17.73], [1.911, 3.872, 19.708], [0.419, 2.511, 16.414], [9.223, 0.664, 19.833], [9.069, 8.022, 20.663], [8.959, 7.837, 24.148], [8.96, 6.588, 22.564], [3.711, 6.541, 24.52], [5.459, 2.586, 24.147], [5.457, 1.336, 22.561], [0.209, 1.291, 24.514], [2.496, 2.031, 20.214], [7.208, 8.982, 24.572], [2.904, 4.438, 15.888], [5.457, 6.584, 22.564], [5.993, 8.049, 17.372], [8.959, 2.586, 24.147], [1.958, 7.838, 24.151], [5.659, 6.394, 19.442], [4.644, 4.162, 18.206], [0.21, 5.176, 23.048], [5.46, 9.308, 22.755], [3.71, 5.175, 23.046], [7.21, 1.29, 24.518], [5.328, 7.918, 20.649], [7.21, 5.173, 23.046], [1.958, 6.588, 22.567], [1.96, 2.586, 24.143], [7.211, 10.424, 23.044], [3.709, 3.732, 24.571], [3.032, 7.386, 16.155], [4.655, 8.62, 12.836], [5.352, 9.524, 19.546], [8.549, 6.955, 16.746], [4.286, 5.908, 15.163], [3.469, 0.157, 20.882], [3.177, 3.998, 11.922], [5.851, 9.054, 16.028], [2.917, 1.184, 15.206], [3.016, 2.043, 18.19], [6.217, 1.844, 18.552], [0.935, 1.126, 14.365], [5.052, 10.437, 14.041], [3.251, 7.815, 20.605], [9.33, 9.212, 16.84], [9.555, 2.623, 17.382], [9.235, 0.927, 17.707], [2.093, 8.747, 18.241], [7.418, 9.638, 15.815], [2.338, 0.211, 17.206], [9.021, 3.772, 14.006], [5.335, 2.213, 15.618]]}, "structure_after_r2SCAN": {"cell_angstrom": [10.5, 10.5, 30.0], "elements": "Si O O O O Si Si O O O Si O Si O O Si Si O Si Si O O O O O O O Si O O Si O O O O O O O Si O Si Si O O Si O Si O O O O Si O O O O Si O O O Si O O Si O O Si O O Si Si Si O O O O Hf O O Hf Hf O O O O O Hf O O O O O Hf O O O Hf O O O O O O Hf O O Hf Hf Hf O O O O O Hf O O Hf Hf Hf O O Hf O O Hf O O O O Hf Hf O O Hf O Hf O Hf Hf O Hf Hf O O Gd O O Gd O O V O O O Gd O O Gd V O O O Gd Gd O", "tags": "1111101001001000110101010100110100111100100110101001001000011110010110111121112112111211121211222122111121221212211111122222212121221122221222221111111111111111111111", "positions_angstrom": [[6.239, 3.247, 12.073], [8.013, 10.09, 11.972], [2.744, 9.05, 11.884], [9.573, 1.303, 10.785], [5.55, 4.476, 11.253], [1.683, 9.349, 6.15], [9.152, 6.922, 9.805], [3.358, 4.165, 8.746], [4.925, 0.256, 5.908], [0.335, 10.145, 12.359], [9.61, 0.079, 6.335], [5.833, 0.377, 8.375], [3.567, 2.192, 11.607], [0.012, 7.313, 9.027], [5.95, 8.423, 5.578], [5.747, 9.278, 8.645], [8.741, 2.53, 10.123], [9.726, 3.771, 9.916], [7.364, 8.308, 6.423], [4.585, 0.237, 15.184], [2.105, 6.207, 7.994], [10.477, 4.016, 12.421], [8.967, 1.576, 6.157], [0.617, 6.317, 16.974], [4.511, 8.769, 7.699], [5.914, 9.129, 10.264], [7.072, 8.589, 8.006], [4.584, 9.181, 6.105], [5.505, 7.293, 14.82], [2.418, 1.16, 12.197], [1.116, 0.447, 8.455], [5.087, 2.063, 12.183], [8.209, 4.13, 6.847], [3.106, 8.949, 5.427], [2.438, 5.197, 18.409], [4.071, 5.914, 13.01], [4.706, 9.571, 16.44], [6.664, 7.817, 12.288], [8.014, 2.541, 7.079], [8.266, 6.064, 8.747], [9.37, 0.444, 12.14], [0.682, 6.831, 7.622], [0.907, 7.991, 6.544], [9.404, 1.33, 13.516], [7.272, 8.81, 11.238], [1.533, 2.036, 8.44], [9.993, 5.106, 16.767], [8.243, 2.182, 8.651], [1.392, 5.104, 10.254], [2.145, 10.183, 7.462], [6.48, 2.259, 6.671], [1.786, 10.233, 11.501], [10.131, 0.107, 7.892], [10.202, 5.732, 6.966], [6.721, 3.745, 13.518], [7.892, 6.78, 6.253], [8.597, 5.654, 7.197], [3.987, 2.076, 7.48], [8.492, 9.428, 6.015], [9.575, 6.064, 11.103], [0.003, 4.718, 10.996], [3.712, 6.111, 10.41], [7.557, 2.792, 11.222], [5.31, 1.259, 7.112], [0.48, 10.253, 5.456], [3.606, 1.88, 10.031], [3.064, 2.584, 8.678], [1.377, 10.39, 9.953], [8.444, 8.261, 10.289], [2.675, 5.5, 9.313], [4.097, 5.079, 11.647], [2.208, 6.486, 17.404], [0.617, 9.515, 15.886], [6.285, 4.42, 16.433], [2.024, 8.445, 22.779], [7.493, -0.356, 20.833], [2.022, 5.138, 20.443], [8.375, 2.179, 16.496], [9.023, 8.445, 22.777], [1.945, 8.417, 20.297], [7.072, 5.499, 17.916], [3.775, 8.119, 24.591], [3.853, 4.385, 21.003], [1.431, -0.268, 19.34], [8.619, 5.719, 19.484], [2.02, 0.472, 22.577], [9.007, 3.808, 19.986], [7.301, 3.566, 18.664], [10.076, 4.359, 15.382], [5.523, 3.194, 22.777], [7.288, 3.806, 21.06], [9.024, 3.197, 22.78], [5.478, 3.559, 20.136], [0.724, 6.793, 20.373], [3.773, 0.426, 24.531], [0.272, 5.678, 24.542], [3.775, 9.558, 23.061], [9.965, 3.938, 17.974], [7.274, 5.677, 24.537], [2.025, 3.197, 22.776], [0.188, 4.327, 20.981], [9.535, 1.868, 19.484], [9.056, 8.458, 19.102], [5.644, 0.016, 20.169], [0.276, 2.867, 24.59], [7.282, 7.385, 21.222], [5.523, 6.973, 24.167], [0.273, 9.56, 23.062], [6.337, 2.414, 17.174], [7.272, 2.867, 24.592], [10.541, 9.208, 21.042], [0.273, 8.121, 24.59], [9.021, 0.473, 22.58], [4.515, 1.765, 20.518], [2.83, 3.129, 17.72], [1.998, 3.021, 19.702], [0.664, 1.773, 16.698], [9.258, -0.176, 19.917], [9.138, 7.194, 20.714], [9.023, 6.973, 24.168], [9.025, 5.724, 22.583], [3.775, 5.677, 24.539], [5.523, 1.722, 24.167], [5.521, 0.472, 22.581], [0.273, 0.427, 24.534], [2.592, 1.189, 20.212], [7.272, 8.118, 24.592], [3.089, 3.696, 15.92], [5.521, 5.72, 22.584], [6.174, 7.249, 17.404], [9.024, 1.722, 24.166], [2.023, 6.974, 24.171], [5.73, 5.566, 19.477], [4.73, 3.296, 18.256], [0.274, 4.312, 23.068], [5.524, 8.444, 22.775], [3.774, 4.311, 23.066], [7.274, 0.426, 24.538], [5.394, 7.079, 20.685], [7.274, 4.309, 23.065], [2.022, 5.724, 22.586], [2.024, 1.722, 24.163], [7.275, 9.56, 23.064], [3.773, 2.868, 24.591], [3.236, 6.57, 16.215], [4.603, 8.172, 12.766], [5.419, 8.674, 19.579], [8.693, 6.118, 16.833], [4.538, 5.122, 15.113], [3.547, -0.684, 20.912], [3.14, 3.749, 11.858], [5.987, 8.294, 16.082], [2.972, 0.514, 15.261], [3.148, 1.194, 18.234], [6.327, 0.997, 18.605], [0.934, 0.668, 14.526], [5.054, 9.974, 13.886], [3.322, 6.973, 20.645], [9.424, 8.431, 16.878], [9.681, 1.84, 17.544], [9.369, 0.118, 17.83], [2.189, 7.891, 18.279], [7.546, 8.923, 15.813], [2.425, -0.621, 17.216], [8.92, 3.504, 13.816], [5.416, 1.526, 15.681]]}, "run_times": ["melt and quench of 2 cells with the learned potential PET-MAD, 64 runs (166 atoms): 2,123 to 7,068 s each on 4 vCPUs (AMD EPYC, Intel Xeon).", "r²SCAN relaxation in VASP, 128 runs (166 atoms): 1,186 to 7,533 s each on 16 vCPUs (AMD EPYC, Intel Xeon).", "HSE06 single point in VASP, 4 runs (166 atoms): 1,596 to 2,105 s each on 16 vCPUs (AMD EPYC)."]}